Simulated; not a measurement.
{"formula": "Sr2La2MgRu3O12", "space_group": "P1", "property": "Mössbauer parameters", "of": {"nucleus": "99Ru"}, "method": {"name": "r²SCAN", "program": "dft", "known_error": "In our tests its isomer shifts missed 11 measured ones by 0.06 mm/s on average, of a range of 1.9."}, "notes": ["The parameters are for atoms at rest. Velocities are for the γ ray of 89.4 keV. The coupling is eQVzz, for the excited level's tabulated quadrupole moment Q of +231 mb (Stone, IAEA, INDC(NDS)-0833, 2021). A site's number counts its element's sites in the structure's order.", "The hyperfine field rests on the calculated magnetic order, leaves out its orbital and dipolar parts, which can be as large, and isn't given as a value. In our tests on two oxides, with parallel spins, it was 0.9 and 2.9 times the measured one.", "The isomer shift is against Ru metal, from the density at the nucleus by a straight line that is fitted to the measured shifts of 11 sites. Four of those are complex ions, which we calculated in salts of our own choice. We haven't compared this nucleus's calculated couplings with measured ones.", "The gradients are those of the magnetic state, whose order, uneven filling of the orbitals or slight distortion can give a site a gradient or an asymmetry that the structure's symmetry forbids.", "The gradient at Ru depends on how its open d shell is filled, which spin–orbit coupling, left out here, can change. In our tests on four salts of Fe with nearly degenerate d orbitals, the splittings were mostly 1.6 to 3 times too large.", "The remaining notes are on the crystal's structure and ground state.", "Without a U, r²SCAN can turn an insulating oxide or halide with moments into a metal.", "r²SCAN can give a metal moments that are too large, or that the real one lacks, and can choose the wrong order."], "caution": "The crystal's structure or ground state is in some doubt; see the notes after the results.", "structure": {"cell": {"a": 5.585, "b": 5.58, "c": 7.867, "alpha": 90.11, "beta": 89.61, "gamma": 90.02}, "sites": [["Sr", "1a", 0, 0, 0], ["Sr", "1a", 0.4403, 0.5048, 0.4896], ["La", "1a", 0.5012, 0.5107, 0.0001], ["La", "1a", 0.9321, 0.0175, 0.4889], ["Mg", "1a", 0.4661, 0.0065, 0.2448], ["Ru", "1a", 0.4692, 0.0077, 0.7449], ["Ru", "1a", 0.9697, 0.5061, 0.2439], ["Ru", "1a", 0.9703, 0.508, 0.7451], ["O", "1a", 0.1763, 0.2154, 0.7057], ["O", "1a", 0.1796, 0.2284, 0.2808], ["O", "1a", 0.2482, 0.7156, 0.2084], ["O", "1a", 0.263, 0.7128, 0.784], ["O", "1a", 0.46, 0.0786, 0.9891], ["O", "1a", 0.4843, 0.9499, 0.5014], ["O", "1a", 0.6839, 0.2954, 0.7075], ["O", "1a", 0.6987, 0.2868, 0.2772], ["O", "1a", 0.755, 0.7918, 0.782], ["O", "1a", 0.7497, 0.7755, 0.2137], ["O", "1a", 0.9566, 0.4413, 0.9977], ["O", "1a", 0.9762, 0.5833, 0.4913]], "relaxed_in": "r²SCAN", "starting_structure": "a calculated one from the Materials Project"}, "values": {"sites": {"Ru1": {"isomer_shift_mm_per_s": -0.31, "quadrupole_coupling_mm_per_s": 0.16, "Vzz_1e21_V_per_m2": 2.02, "asymmetry": 0.06, "Vzz_axis": "at 17° to its shortest bond (to O)", "contact_hyperfine_field_T": null}, "Ru2": {"isomer_shift_mm_per_s": -0.11, "quadrupole_coupling_mm_per_s": -0.22, "Vzz_1e21_V_per_m2": -2.86, "asymmetry": 0.57, "Vzz_axis": "at 36° to its shortest bond (to O)", "contact_hyperfine_field_T": null}, "Ru3": {"isomer_shift_mm_per_s": -0.47, "quadrupole_coupling_mm_per_s": -0.57, "Vzz_1e21_V_per_m2": -7.34, "asymmetry": 0.19, "Vzz_axis": "along c (towards a neighbouring O)", "contact_hyperfine_field_T": null}}, "mean_isomer_shift_mm_per_s": -0.3}, "ground_state": {"method": "r²SCAN", "program": "dft", "energy_above_hull_meV_per_atom": 4, "magnetic_order": "ferromagnetic"}, "notes_on_the_results": {"notes": ["At Ru1 the calculation gives a contact hyperfine field of −30.8 T, counted as positive along the crystal's net spin moment.", "At Ru2 the calculation gives a contact hyperfine field of −38.8 T, counted as positive along the crystal's net spin moment.", "At Ru3 the calculation gives a contact hyperfine field of −24.1 T, counted as positive along the crystal's net spin moment.", "By Löwdin's projections, Ru1's d orbitals hold 6.24 electrons, and dxy + dx²−y² − (dxz + dyz)/2 − dz² is +0.33, with z along the axis of Vzz; Ru2's d orbitals hold 6.11 electrons, and dxy + dx²−y² − (dxz + dyz)/2 − dz² is 0.00, with z along the axis of Vzz; Ru3's d orbitals hold 6.38 electrons, and dxy + dx²−y² − (dxz + dyz)/2 − dz² is −0.27, with z along the axis of Vzz. These counts move charge from anions to cations, so they compare only between sites with like neighbours, and to about 0.03 electron. A positive imbalance makes Vzz more positive, but uneven p orbitals, which aren't counted, often outweigh it.", "The remaining notes are on the crystal's structure and ground state.", "Learned potentials relaxed some other structures of this formula and put them higher, and DFT didn't calculate them, so one may still be lower.", "The ground state leaves out spin–orbit coupling, which is strong on Ru, and can change or remove the moments, and with them the order and any gap."]}, "run_times": {"this_property": ["r²SCAN single point with electric field gradients, 2 runs (20 atoms, spin-polarised): 2.8 min (350 k-points) and 5.4 min (768 k-points) on 16 vCPUs (AMD EPYC).", "r²SCAN single point (20 atoms, 400 k-points, spin-polarised): 3.1 min on 16 vCPUs (AMD EPYC).", "Together these used 3.0 vCPU-hours."]}}